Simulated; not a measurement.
{"formula": "Tl2TbDyS4", "space_group": "P2/m", "property": "relaxed structure and formation energy", "method": {"name": "r²SCAN+rVV10", "program": "our DFT code"}, "notes": ["A learned potential took the relaxation's first steps, and DFT finished it. No distortion of lower symmetry was looked for, except any that an order of spins or orbitals brings, so the crystal may be unstable against one.", "The values with spin–orbit coupling rest on a further run, with no atom moved. All the others leave it out. In our tests on six compounds, our DFT code and VASP differed by 0.01 eV per atom on average in the coupling's effect on the formation energy.", "The hull is built from a list of measured and predicted phases of these elements, in the same method. Most of those were relaxed by a learned potential and then loosely by DFT, which in a few left the potential's cell as it was.", "A label such as Tl1 counts that element's sites, in the structure's order.", "Our list of phases has no other structure of this formula, so none was compared.", "Tb and Dy are calculated as trivalent, with their 4f electrons held in the core, so those moments and levels are left out. Their PAW files are pslibrary's, regenerated with an added f projector that was set by agreement with VASP.", "Holding 4f in the core leaves false steps in formation energy from one lanthanide to the next. The energy above the hull mostly cancels these steps. A frozen 4f shell overstates the lanthanides' contraction. In our r²SCAN tests against measured cells, insulators' volumes were typically 2% too large with Pr or Nd and 1 to 2% too small with Dy to Tm, against 0.5% too large with Y, La or Lu.", "The gap in r²SCAN+rVV10 is typically 20 to 30% too narrow, by our tests.", "With spin–orbit coupling a gap in r²SCAN+rVV10 is usually too narrow, so it needn't be nearer the real one than the gap without.", "Its values with spin–orbit coupling are our DFT code's without it, plus the changes that VASP finds in r²SCAN, since our DFT code can't add it with our PAW files that hold 4f electrons in the core."], "structure": {"cell": {"a": 6.919, "b": 3.995, "c": 7.805, "beta": 107.19}, "sites": [["Tl", "1a", 0, 0, 0], ["Tl", "1e", 0.5, 0.5, 0], ["Tb", "1f", 0, 0.5, 0.5], ["Dy", "1g", 0.5, 0, 0.5], ["S", "2m", 0.2348, 0, 0.7007], ["S", "2n", 0.2678, 0.5, 0.2998]], "relaxed_in": "r²SCAN+rVV10", "before_relaxation": {"source": "a calculated one from the Alexandria database", "space_group": "P2/m", "cell": {"a": 6.999, "b": 4.041, "c": 7.874, "beta": 107.22}, "sites": [["Tl", "1a", 0, 0, 0], ["Tl", "1e", 0.5, 0.5, 0], ["Tb", "1f", 0, 0.5, 0.5], ["Dy", "1g", 0.5, 0, 0.5], ["S", "2m", 0.2338, 0, 0.6984], ["S", "2n", 0.2685, 0.5, 0.3021]]}}, "values": {"formation_energy_eV_per_atom": -1.736, "energy_above_hull_meV_per_atom": 0, "band_gap_eV": 1.73, "gap_is_direct": false, "least_direct_gap_eV": 1.9, "density_g_per_cm3": 6.92, "volume_Å3_per_atom": 25.76, "magnetic_order_without_4f_moments": "none", "formation_energy_with_spin_orbit_eV_per_atom": -1.7, "band_gap_with_spin_orbit_eV": 1.61, "least_direct_gap_with_spin_orbit_eV": 1.88, "dimensions_of_bonding": 3, "is_polar": false, "nearest_neighbours_Å": {"Dy–S": 2.74, "Tb–S": 2.75, "Tl–S": 3.21}, "neighbours": {"Tl1": "6 S at 3.22 Å [TlS₆ octahedron, angles 77 to 103°]", "Tl2": "6 S at 3.21 Å [TlS₆ octahedron, angles 77 to 103°]", "Tb": "6 S at 2.75 Å [TbS₆ octahedron, angles 87 to 93°]", "Dy": "6 S at 2.74 Å [DyS₆ octahedron, angles 87 to 93°]", "S1": "1 Dy at 2.74 Å, 2 Tb at 2.75 Å and 3 Tl (2 at 3.21 and 1 at 3.22 Å)", "S2": "2 Dy at 2.74 Å, 1 Tb at 2.75 Å and 3 Tl (1 at 3.21 and 2 at 3.22 Å)"}, "shortest_distances_of_other_pairs_Å": {"Tl–Tl": 3.99, "Tb–Tb": 3.99, "Tb–Dy": 3.99, "Dy–Dy": 3.99}, "lowest_mixture_of_other_formulas": [{"formula": "TlDyS2", "space_group": "R-3m", "share_of_atoms": 0.5, "formation_energy_eV_per_atom": -1.739, "structure_is_from": "the Materials Project"}, {"formula": "TlTbS2", "space_group": "R-3m", "share_of_atoms": 0.5, "formation_energy_eV_per_atom": -1.734, "structure_is_from": "the Materials Project"}], "energy_above_that_mixture_meV_per_atom": 0}, "notes_on_the_results": {"notes": ["Through its 6 S, Tl1 shares edges with 6 Tl, 4 Tb and 2 Dy, and corners with 6 Dy. Through its 6 S, Tl2 shares edges with 6 Tl, 2 Tb and 4 Dy, and corners with 6 Tb. Through its 6 S, Tb shares edges with 6 Tl, 2 Tb and 4 Dy, and corners with 6 Tl. Through its 6 S, Dy shares edges with 6 Tl, 4 Tb and 2 Dy, and corners with 6 Tl.", "The formation energy is relative to hcp Tl, hcp Tb (taken without spin, though weak 5d moments would lower that metal by about 20 meV per atom in r²SCAN with 4f frozen), hcp Dy (taken without spin, though weak 5d moments would lower that metal by about 20 meV per atom in r²SCAN with 4f frozen) and orthorhombic S₈.", "No moments survive from a start with parallel spins.", "The band gap is indirect, from the zone-boundary point k = (0, 0, 0.5) to the zone-boundary point k = (0.5, 0.5, −0.5). The least direct gap lies at the zone-boundary point k = (0, 0, 0.5). Here k is in the reciprocal axes of the conventional cell.", "In VASP's r²SCAN, the gap with spin–orbit coupling is 1.67 eV, against 1.79 eV without it. Its band edges weren't searched for again with spin–orbit coupling, so its gap with that may be too wide."], "on_the_method": {"known_error": "On compounds with a large volume per atom in our tests, it missed measured formation enthalpies by 0.06 eV per atom and volumes by 1.7% on average. Its competing phases and elements may have used any of our builds. Put on one zero, their energies agreed within 0.13 meV per atom in nine of ten, but about one magnetic run in fifty ended in another state."}}, "run_times": {"relaxation_and_ground_state": ["The learned potential PET-OMat, first guess at the structure, which DFT may not use (8 atoms): 8 s on 4 vCPUs (AMD EPYC).", "Our DFT code, r²SCAN+rVV10 single point (8 atoms, 50 k-points, spin-polarised): 15 s on 4 vCPUs (Intel Xeon).", "Our DFT code, r²SCAN+rVV10 relaxation (8 atoms, 50 k-points, 6 steps): 26 s on 4 vCPUs (Intel Xeon).", "Our DFT code, r²SCAN+rVV10 relaxation (8 atoms, 200 k-points, 5 steps): 11 s on 16 vCPUs (Intel Xeon).", "Our DFT code, r²SCAN+rVV10 single point with band energies (8 atoms, 50 k-points, bands at 116 k-points): 8 s on 16 vCPUs (Intel Xeon).", "Our DFT code, r²SCAN+rVV10 single point with band energies (8 atoms, 50 k-points, bands at 21 k-points): 13 s on 4 vCPUs (Intel Xeon)."]}}